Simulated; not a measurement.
{"about": "The threshold displacement energy is the least kinetic energy that one atom of a crystal has to be given for a defect to be left behind. It decides which ions and electrons damage the crystal in plasma etching, ion implantation and electron microscopy, and it depends strongly on the direction of the kick.", "case": "N, bonded to 4 Al, in AlN (wurtzite structure), kicked in one direction (about 3° off the line of one of its bonds, away from that neighbour, 68° from pointing at a bonded neighbour)", "series": ["Displacing N, bonded to 4 Al, in AlN (wurtzite structure), as the kick's direction (indexed in hexagonal axes) changes", "Displacing an atom X, bonded to 4 A, in crystals AX of the wurtzite structure, with the kick's direction fixed (about 3° off the line of one of its bonds, away from that neighbour, 68° from pointing at a bonded neighbour), as the crystal changes"], "method": "Born–Oppenheimer molecular dynamics in r²SCAN, in VASP (plane waves to 400 eV, the PAW files Al_GW, N_GW_new, the Γ point alone, no spin, and Gaussian smearing of 0.1 eV), in a cell of 192 atoms at the lattice constants of r²SCAN. One atom of the relaxed crystal is given the kick, and our own velocity Verlet integrator moves the atoms on VASP's forces. Friction on the half of the atoms that lie farthest from the kick stands in for the rest of the crystal. A trajectory ends once every atom is back on a site of its own element, though not necessarily its first one, or once the damage has stopped changing. What is left is then relaxed, and counts as damage if an atom is still out of place and the cell lies over 0.5 eV above the perfect one. The kick is raised in strides of 20%, or more while no atom gets far, and the first stride that leaves damage is halved. Where an atom first went over 1.8 bonds and came back, at under two thirds of the threshold, the kicks 9.5% on either side are tried too.", "limits": "The nuclei are classical and start at rest, with no thermal or zero-point motion, which would blur the threshold. The electrons stay in their lowest state without spin, so excited states and doping play no part. The cell as a whole is neutral, though a vacancy and an interstitial in it can take opposite charges. Damage counts as lasting if it's still there at the end, however small the barrier to its healing, so much of it may not survive at room temperature. A stronger kick doesn't always leave more damage, and a narrow window of damage can be missed between the kicks that were tried, or below them.", "tests_of_the_method": "The cell's size, the friction and the rules for ending a trajectory were tested without DFT, on 180 thresholds in eight classical models of Si, diamond, SiC, GaN, CdTe, quartz and MgO, against longer runs in cells of about 4,000 atoms with no friction, and with the damage relaxed in both. Of the thresholds for any damage, 60% were the same and 86% within 20%, but 8% differed by over a factor of 1.5, and those for a vacancy and an interstitial did about as well. In the same models a search in steps of 9.5% found a lower window of damage in a tenth of the cases, a median 30% lower. The PAW files' errors at short range are from two free atoms' energy in r²SCAN, in VASP at 400 eV, less that with all electrons, in PySCF. Of 24 relaxed vacancy–interstitial pairs that were drawn at random (in Al2O3, AlN, GaAs, Ge, MgO, Si3N4, SiC, SiGe, SiO2), and run for 0.5 ps at about 250 K, 24 lasted. ", "lab_check": "In tetrahedral semiconductors this method passed its check against measurements. It sets r²SCAN's least threshold for a vacancy and an interstitial, over 10 to 16 directions, against one study's least threshold for each atom, as measured by irradiation with electrons: Si in Si, 10.4 against 12.9 eV (−19%, Loferski and Rappaport, Phys. Rev. 111, 432 (1958)); Ge in Ge, 9.52 against 14.5 eV (−34%, Loferski and Rappaport, Phys. Rev. 111, 432 (1958)); C in diamond, 31.1 against 35 eV (−11%, Phys. Rev. B 14, 3690 (1976)); C in SiC (3C), 18 against 21 eV (−14%, Limoge, C. R. Physique 9, 370 (2008)); As in GaAs, 10.4 against 10 eV (+4%, Barry et al., IEEE Trans. Nucl. Sci. 37, 1726 (1990)); P in InP, 10.4 against 8 eV (+30%, Massarani and Bourgoin, Phys. Rev. B 34, 2470 (1986)); Ga in GaN, 23.7 against 19 eV (+25%, IEEE Trans. Nucl. Sci. (2002)). The median error is 19%, against a pass mark of 25%. Of the 13 pairs whose measured values differ by a factor of 1.5 or more, 11 are in the right order, against a mark of 80%, and the error in their log ratios is 32% of those ratios' size, against a mark of 50%. Our rule for an empty site was changed after InP's first results had been seen. That is 7 of the 14 atoms that were planned, and the rest were left out for their cost and their little use in chips. Indium in InP wasn't among them, as its two measurements disagree (3 to 4 eV, and 6.7), but our 10.4 eV is at least 55% over both, and with 6.7 the pairs' order would just miss its mark. Our damage may be among any element and has to last only a picosecond or less, whereas a measurement is put down to one element, and sees only defects that last far longer.", "crystal_in_r²SCAN": {"name": "AlN (wurtzite structure)", "axes_in_which_directions_are_indexed_Å": {"a": [3.103, 0.0, 0.0], "b": [-1.552, 2.687, 0.0], "c": [0.0, 0.0, 4.976]}, "volume_per_atom_Å³": 10.37, "masses_Da": {"Al": 26.98, "N": 14.01}, "shortest_distance_between_the_supercell's_images_Å": 13.6, "the_struck_atom's_bonds_Å": {"Al": [1.89, 1.89, 1.89, 1.9]}, "the_struck_atom's_Bader_charge": -2.4, "mean_Bader_charges": {"Al": 2.4, "N": -2.4}}, "direction": {"name": "about 3° off the line of one of its bonds, away from that neighbour, 68° from pointing at a bonded neighbour", "unit_vector": [0.845, 0.455, -0.282], "atoms_near_its_line": [{"element": "Al", "ahead_Å": 0.54, "aside_Å": 1.82}, {"element": "Al", "ahead_Å": 0.65, "aside_Å": 1.77}, {"element": "Al", "ahead_Å": 0.74, "aside_Å": 1.74}, {"element": "N", "ahead_Å": 2.53, "aside_Å": 1.79}, {"element": "N", "ahead_Å": 2.62, "aside_Å": 1.66}, {"element": "Al", "ahead_Å": 3.16, "aside_Å": 1.81}, {"element": "Al", "ahead_Å": 3.27, "aside_Å": 1.58}, {"element": "N", "ahead_Å": 4.14, "aside_Å": 1.38}]}, "threshold_displacement_energy_in_r²SCAN": {"for_any_lasting_damage": {"eV": 21.6, "between_eV": [20.6, 22.6]}, "for_a_vacancy_and_an_interstitial": {"eV": 21.6, "between_eV": [20.6, 22.6]}, "about": "Each is the middle of the two kicks that it lies between. The second needs an empty site: one that is left over when as many sites as possible are each given an atom of their own, within 0.8 of their shortest bond, or 0.65 for an atom of another element that has a nearer site. The second is usually sought up to three times the first, or 153 eV. The first also counts switched bonds and swapped atoms, if they cost over 0.5 eV. Either counts damage among any of the crystal's elements, and not only the struck one."}, "kicks_tried_in_r²SCAN": [{"kick_eV": 11.9, "outcome": "no damage: the crystal healed", "farthest_move_of_the_struck_atom_Å": 1.81, "most_kinetic_energy_of_another_atom_eV": 0.9, "fs": 74, "steps": 42, "drift_in_energy_as_percent_of_the_kick": 1.2}, {"kick_eV": 14.3, "outcome": "no damage: the crystal healed", "farthest_move_of_the_struck_atom_Å": 2.18, "most_kinetic_energy_of_another_atom_eV": 0.7, "fs": 84, "steps": 51, "drift_in_energy_as_percent_of_the_kick": 1.7}, {"kick_eV": 17.2, "outcome": "no damage: the crystal healed", "farthest_move_of_the_struck_atom_Å": 3.13, "most_kinetic_energy_of_another_atom_eV": 1.2, "fs": 220, "steps": 94, "drift_in_energy_as_percent_of_the_kick": 2.7}, {"kick_eV": 20.6, "outcome": "no damage: the crystal healed, after 2 N atoms had changed places", "farthest_move_of_the_struck_atom_Å": 4.15, "most_kinetic_energy_of_another_atom_eV": 5.2, "fs": 263, "steps": 120, "drift_in_energy_as_percent_of_the_kick": 1.9}, {"kick_eV": 22.6, "outcome": "damage (empty sites: 1 N; atoms between sites or sharing one: 2 N)", "farthest_move_of_the_struck_atom_Å": 4.96, "most_kinetic_energy_of_another_atom_eV": 1.0, "stored_energy_eV": 9.75, "fs": 243, "steps": 108, "drift_in_energy_as_percent_of_the_kick": 1.6}, {"kick_eV": 24.8, "outcome": "damage (empty sites: 1 N; atoms between sites or sharing one: 2 N)", "farthest_move_of_the_struck_atom_Å": 5.24, "most_kinetic_energy_of_another_atom_eV": 1.8, "stored_energy_eV": 9.55, "fs": 231, "steps": 120, "drift_in_energy_as_percent_of_the_kick": 1.3}], "course_of_the_weakest_damaging_kick_in_r²SCAN": {"kick_eV": 22.6, "columns": ["fs", "the struck atom's distance from its site, Å", "its kinetic energy, eV", "the cell's potential energy, eV"], "rows": [[2.55, 0.45, 21.21, 1.41], [3.83, 0.66, 20.01, 2.6], [5.14, 0.87, 18.69, 3.89], [7.88, 1.3, 15.5, 6.9], [11.63, 1.8, 10.9, 11.02], [17.96, 2.53, 8.29, 13.23], [26.63, 3.3, 5.11, 14.78], [38.9, 4.2, 3.34, 15.82], [58.54, 4.65, 1.02, 17.41], [89.65, 4.96, 0.15, 17.53], [129.98, 4.62, 0.2, 15.63], [195.15, 4.81, 0.08, 15.08]], "highest_potential_energy": {"eV": 17.67, "as_percent_of_the_kick": 78, "fs": 86.1, "the_struck_atom's_distance_from_its_site_Å": 4.96}, "most_kinetic_energy_of_another_atom": {"element": "N", "eV": 0.98, "fs": 123.9}, "closest_approaches_Å": {"Al–Al": 2.74, "Al–N": 1.57, "N–N": 1.31}, "error_of_the_PAW_files_for_two_free_atoms_that_close_as_percent_of_the_kick": {"Al–N": 0.1, "N–N": 0.2}}, "what_it_leaves_in_r²SCAN": {"kick_eV": 22.6, "the_struck_atom_ends": "sharing a site of N with an atom of N, 4.7 Å from its start", "empty_sites": [{"element": "N", "from_the_struck_atom's_site_Å": 0.0}], "atoms_out_of_place": 2, "those_atoms": [{"atom": "the struck N (number 2)", "moved_Å": 4.71, "nearest_site": "N", "from_that_site_Å": 0.81, "from_the_nearest_empty_site_or_its_periodic_image_Å": 4.71, "shares_that_site_with_number": 19, "neighbours_Å": [["N", 1.52], ["Al", 1.76], ["Al", 1.88], ["Al", 1.9]]}, {"atom": "another N (number 19)", "moved_Å": 0.81, "nearest_site": "N", "from_that_site_Å": 0.81, "from_the_nearest_empty_site_or_its_periodic_image_Å": 4.71, "shares_that_site_with_number": 2, "neighbours_Å": [["N", 1.52], ["Al", 1.76], ["Al", 1.88], ["Al", 1.9]]}], "atoms_that_took_a_like_atom's_site": 0, "stored_energy_eV": 9.75, "stored_as_percent_of_the_kick": 43}, "energies_by_method": {"about": "Single points in VASP, without spin, on the r²SCAN structures from the kick of 22.6 eV, each less the perfect cell's energy in the same method. They show how far the methods agree on the energies behind the threshold, and aren't thresholds themselves.", "potential_energy_of_its_highest_frame": {"r²SCAN": {"eV": 17.67}, "PBEsol": {"eV": 16.35, "percent_over_r²SCAN": -7.5}, "RPBE": {"eV": 16.72, "percent_over_r²SCAN": -5.4}, "HSE06": {"eV": 17.56, "percent_over_r²SCAN": -0.6}, "with_other_settings": {"r²SCAN on four k-points": {"eV": 17.69, "percent_over_r²SCAN": 0.1}}, "the_methods_agree_on_its_sign": true}, "energy_stored_in_the_relaxed_damage": {"r²SCAN": {"eV": 9.75}, "PBEsol": {"eV": 8.95, "percent_over_r²SCAN": -8.2}, "RPBE": {"eV": 9.29, "percent_over_r²SCAN": -4.7}, "HSE06": {"eV": 9.48, "percent_over_r²SCAN": -2.7}, "with_other_settings": {"r²SCAN on four k-points": {"eV": 9.76, "percent_over_r²SCAN": 0.2}}, "the_methods_agree_on_its_sign": true}, "spin": "In r²SCAN, a start from parallel moments on the atoms around the damage finds no lower state with spin."}, "projectiles_from_r²SCAN's_threshold_for_any_damage": {"about": "The least energy with which each could hand a free atom of this element 21.6 eV, in one head-on collision. These aren't a real ion's thresholds: it loses energy on its way in and pushes on several atoms at once, but in a compound can hand on more by way of another element's atom.", "ions_eV": {"H": 86.2, "He": 31.2, "B": 22.0, "F": 22.1, "Ar": 28.1, "As": 40.7, "Xe": 62.0}, "electron_keV": 123.0}, "structures": {"about": "Lengths are in Å, positions are Cartesian, and atoms are counted from 0.", "primitive_cell": {"symbols": ["Al", "Al", "N", "N"], "cell": [[3.1032, 0.0, 0.0], [-1.5516, 2.6875, 0.0], [0.0, 0.0, 4.9755]], "positions": [[0.0, 1.7916, 4.9638], [1.5516, 0.8958, 2.4761], [0.0, 1.7916, 1.8864], [1.5516, 0.8958, 4.3742]]}, "struck_atom_of_the_primitive_cell": 2, "supercell_in_primitive_vectors": [[3, 3, -2], [-3, -3, -2], [1, 5, 0]], "struck_atom_of_the_supercell": {"number": 2, "starts_at": [-3.103, -3.583, -8.065]}, "supercell_after_the_kick_of_22.6_eV": {"symbols": ["Al", "Al", "N", "N", "Al", "Al", "N", "N", "Al", "Al", "N", "N", "Al", "Al", "N", "N", "Al", "Al", "N", "N", "Al", "Al", "N", "N", "Al", "Al", "N", "N", "Al", "Al", "N", "N", "Al", "Al", "N", "N", "Al", "Al", "N", "N", "Al", "Al", "N", "N", "Al", "Al", "N", "N", "Al", "Al", "N", "N", "Al", "Al", "N", "N", "Al", "Al", "N", "N", "Al", "Al", "N", "N", "Al", "Al", "N", "N", "Al", "Al", "N", "N", "Al", "Al", "N", "N", "Al", "Al", "N", "N", "Al", "Al", "N", "N", "Al", "Al", "N", "N", "Al", "Al", "N", "N", "Al", "Al", "N", "N", "Al", "Al", "N", "N", "Al", "Al", "N", "N", "Al", "Al", "N", "N", "Al", "Al", "N", "N", "Al", "Al", "N", "N", "Al", "Al", "N", "N", "Al", "Al", "N", "N", "Al", "Al", "N", "N", "Al", "Al", "N", "N", "Al", "Al", "N", "N", "Al", "Al", "N", "N", "Al", "Al", "N", "N", "Al", "Al", "N", "N", "Al", "Al", "N", "N", "Al", "Al", "N", "N", "Al", "Al", "N", "N", "Al", "Al", "N", "N", "Al", "Al", "N", "N", "Al", "Al", "N", "N", "Al", "Al", "N", "N", "Al", "Al", "N", "N", "Al", "Al", "N", "N", "Al", "Al", "N", "N", "Al", "Al", "N", "N"], "cell": [[4.6548, 8.0624, -9.9511], [-4.6548, -8.0624, -9.9511], [-4.6548, 13.4373, 0.0]], "positions": [[-3.11, -3.59, -4.96], [-1.53, -4.52, -7.44], [0.6, -2.32, -10.69], [-1.57, -4.48, -5.58], [-4.67, -0.89, -4.96], [-3.13, -1.75, -7.44], [-4.66, -0.9, -8.06], [-3.12, -1.81, -5.57], [-6.22, 1.8, -4.97], [-4.67, 0.91, -7.46], [-6.21, 1.79, -8.07], [-4.66, 0.89, -5.56], [-7.75, 4.48, -4.98], [-6.21, 3.58, -7.47], [-7.76, 4.48, -8.07], [-6.2, 3.58, -5.58], [-1.71, -0.73, -9.91], [0.04, -1.77, -12.42], [-1.57, -0.9, -13.09], [-0.16, -1.0, -10.69], [-1.55, -0.9, -4.99], [0.0, -1.79, -7.51], [-1.59, -0.9, -8.03], [0.0, -1.79, -5.6], [-1.55, -0.9, -0.02], [0.0, -1.79, -2.51], [-1.56, -0.9, -3.1], [0.0, -1.78, -0.61], [-3.16, 1.86, -9.95], [-1.55, 0.87, -12.43], [-3.1, 1.79, -13.05], [-1.65, 1.03, -10.54], [-3.11, 1.8, -4.97], [-1.56, 0.92, -7.46], [-3.13, 1.8, -8.04], [-1.56, 0.9, -5.57], [-3.1, 1.8, -0.02], [-1.56, 0.89, -2.5], [-3.11, 1.79, -3.08], [-1.55, 0.9, -0.6], [-4.66, 4.48, -4.97], [-3.11, 3.59, -7.46], [-4.67, 4.48, -8.06], [-3.11, 3.59, -5.57], [-4.6, 4.5, 0.0], [-3.1, 3.59, -2.49], [-4.64, 4.48, -3.09], [-3.06, 3.59, -0.6], [-6.21, 7.15, -4.97], [-4.66, 6.26, -7.46], [-6.22, 7.16, -8.07], [-4.66, 6.27, -5.57], [0.02, 1.75, -9.97], [1.56, 0.89, -12.42], [0.0, 1.78, -13.03], [1.64, 0.98, -10.54], [0.0, 1.79, -4.99], [1.56, 0.89, -7.49], [0.0, 1.78, -8.06], [1.55, 0.89, -5.59], [0.0, 1.78, -0.03], [1.55, 0.89, -2.51], [0.0, 1.79, -3.09], [1.54, 0.89, -0.61], [0.0, 1.77, 4.98], [1.55, 0.88, 2.48], [0.01, 1.8, 1.87], [1.55, 0.9, 4.37], [-1.54, 4.45, -9.96], [0.0, 3.57, -12.43], [-1.55, 4.47, -13.04], [0.01, 3.57, -10.54], [-1.55, 4.48, -4.98], [0.0, 3.57, -7.48], [-1.55, 4.46, -8.05], [0.0, 3.58, -5.57], [-1.53, 4.49, -0.02], [0.0, 3.58, -2.51], [-1.55, 4.48, -3.08], [0.02, 3.59, -0.59], [-3.07, 7.08, -9.95], [-1.55, 6.26, -12.44], [-3.1, 7.16, -13.04], [-1.52, 6.22, -10.55], [-3.1, 7.16, -4.99], [-1.54, 6.26, -7.47], [-3.1, 7.14, -8.05], [-1.55, 6.27, -5.57], [-3.09, 7.18, -0.01], [-1.55, 6.27, -2.51], [-3.1, 7.17, -3.09], [-1.55, 6.27, -0.61], [-4.59, 9.63, -9.91], [-3.12, 8.97, -12.42], [-4.67, 9.84, -13.08], [-3.03, 8.81, -10.54], [-4.65, 9.86, -5.0], [-3.09, 8.94, -7.47], [-4.68, 9.82, -8.04], [-3.1, 8.95, -5.58], [-4.65, 9.87, -0.01], [-3.1, 8.96, -2.51], [-4.66, 9.86, -3.1], [-3.1, 8.97, -0.61], [1.56, 4.47, -9.96], [3.11, 3.58, -12.44], [1.55, 4.47, -13.03], [3.13, 3.61, -10.55], [1.55, 4.48, -4.99], [3.1, 3.59, -7.48], [1.55, 4.48, -8.07], [3.1, 3.58, -5.59], [1.57, 4.49, -0.11], [3.12, 3.58, -2.53], [1.55, 4.48, -3.08], [3.1, 3.55, -0.59], [0.0, 7.16, -9.96], [1.55, 6.27, -12.44], [0.0, 7.16, -13.03], [1.56, 6.27, -10.55], [0.0, 7.17, -4.99], [1.55, 6.27, -7.48], [0.0, 7.16, -8.07], [1.55, 6.27, -5.59], [-0.03, 7.18, -0.02], [1.56, 6.28, -2.52], [0.0, 7.17, -3.09], [1.52, 6.28, -0.59], [-1.56, 9.87, -9.98], [-0.01, 8.96, -12.43], [-1.56, 9.86, -13.02], [0.01, 8.96, -10.54], [-1.55, 9.86, -5.0], [0.0, 8.96, -7.49], [-1.56, 9.85, -8.07], [0.0, 8.96, -5.59], [-1.57, 9.86, -0.02], [0.0, 8.97, -2.51], [-1.55, 9.86, -3.1], [-0.02, 8.97, -0.6], [-3.06, 12.56, -10.0], [-1.55, 11.65, -12.42], [-3.07, 12.56, -13.07], [-1.43, 11.68, -10.54], [-3.1, 12.54, -5.01], [-1.55, 11.65, -7.5], [-3.1, 12.54, -8.08], [-1.55, 11.65, -5.59], [-3.11, 12.54, -0.02], [-1.55, 11.65, -2.51], [-3.11, 12.54, -3.11], [-1.56, 11.65, -0.61], [3.1, 7.16, -5.0], [4.66, 6.27, -7.48], [3.1, 7.17, -8.07], [4.66, 6.27, -5.59], [1.56, 9.85, -4.99], [3.1, 8.95, -7.48], [1.56, 9.86, -8.07], [3.11, 8.96, -5.59], [0.0, 12.54, -4.99], [1.56, 11.64, -7.47], [0.02, 12.55, -8.05], [1.56, 11.64, -5.58], [-0.02, 12.55, -0.01], [1.55, 11.64, -2.5], [0.0, 12.54, -3.1], [1.53, 11.69, -0.6], [-1.5, 15.26, -9.95], [0.0, 14.34, -12.44], [-1.54, 15.24, -13.04], [0.04, 14.35, -10.55], [-1.55, 15.23, -5.0], [0.01, 14.34, -7.47], [-1.53, 15.24, -8.05], [0.01, 14.34, -5.57], [-1.57, 15.2, -0.02], [0.0, 14.33, -2.51], [-1.55, 15.22, -3.09], [-0.01, 14.33, -0.6], [3.1, 12.54, -4.97], [4.62, 11.62, -7.45], [3.13, 12.55, -8.06], [4.66, 11.64, -5.58], [1.55, 15.23, -4.97], [3.09, 14.34, -7.46], [1.56, 15.24, -8.06], [3.1, 14.33, -5.57], [0.0, 17.92, -5.0], [1.55, 17.02, -7.47], [0.0, 17.92, -8.07], [1.56, 17.02, -5.58]]}}, "run_times": ["r²SCAN relaxation of the crystal's own cell in VASP (4 atoms): 152 s on 16 vCPUs (AMD EPYC).", "r²SCAN relaxation in VASP (192 atoms): 299 s on 32 vCPUs (Intel Xeon).", "a leg of a r²SCAN trajectory in VASP, 13 runs (192 atoms): 346 to 4,183 s each on 32 vCPUs (AMD EPYC, Intel Xeon).", "r²SCAN relaxation after a trajectory, in VASP, 2 runs (192 atoms): 435 to 898 s each on 32 vCPUs (AMD EPYC).", "single points in VASP (r²SCAN, PBEsol, RPBE), 3 runs (192 atoms): 198 to 298 s each on 32 vCPUs (AMD EPYC).", "single point in VASP (r²SCAN), 4 runs (192 atoms): 152 to 444 s each on 32 vCPUs (AMD EPYC, Intel Xeon).", "single points in VASP (r²SCAN, HSE06), 3 runs (192 atoms): 705 to 985 s each on 32 vCPUs (AMD EPYC, Intel Xeon).", "r²SCAN single point in VASP, with Bader's charges by critic2 (192 atoms): 220 s on 32 vCPUs (AMD EPYC)."]}